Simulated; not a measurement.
{"formula": "Y4Ni4Ga", "space_group": "C2/m", "property": "electric field gradients and quadrupole couplings", "method": {"name": "r²SCAN", "program": "our DFT code", "known_error": "In our tests on 74 crystals, 83 quadrupole couplings of various elements lay typically 10% from the measured ones, and within 25% four times in five, though small ones can be far off."}, "notes": ["The gradients are for atoms at rest. Vzz is the tensor's principal value of largest size. A coupling is the size of eQVzz/h, for the isotope's tabulated quadrupole moment Q (Stone, IAEA, INDC(NDS)-0833, 2021). A site's number counts its element's sites in the structure's order."], "caution": "Some of these results are doubtful; see the notes after them.", "values": {"sites": {"Y1": {"Vzz_1e21_V_per_m2": 2.44, "asymmetry": 0.94}, "Y2": {"Vzz_1e21_V_per_m2": 6.51, "asymmetry": 0.3}, "Ni1": {"Vzz_1e21_V_per_m2": -3.73, "asymmetry": 0.14, "isotope": "61Ni", "quadrupole_coupling_size_MHz": 14.6, "highest_NQR_line_MHz": 7.32}, "Ni2": {"Vzz_1e21_V_per_m2": 4.52, "asymmetry": 0.37, "isotope": "61Ni", "quadrupole_coupling_size_MHz": 17.7, "highest_NQR_line_MHz": 9.06}, "Ga": {"Vzz_1e21_V_per_m2": 5.51, "asymmetry": 0.73, "Vzz_axis": "at 85° to its shortest bond (to Ni)", "isotope": "69Ga", "quadrupole_coupling_size_MHz": 22.8, "highest_NQR_line_MHz": 12.4}}}, "structure": {"cell": {"a": 9.898, "b": 4.023, "c": 9.144, "beta": 108.34}, "sites": [["Y", "4i", 0.1076, 0, 0.3815], ["Y", "4i", 0.2392, 0, 0.8405], ["Ni", "4i", 0.4029, 0, 0.3784], ["Ni", "4i", 0.4633, 0, 0.1349], ["Ga", "2a", 0, 0, 0]], "relaxed_in": "r²SCAN", "starting_structure": "a guess, made by putting other elements into another crystal's structure, and relaxing or resizing it with learned potentials"}, "ground_state": {"method": "r²SCAN", "program": "our DFT code", "energy_above_hull_meV_per_atom": 13, "magnetic_order": "none"}, "notes_on_the_results": {"notes": ["By Löwdin's projections, Ga's p orbital along the axis of Vzz holds 0.93 electrons, and the two across it 0.92 each on average. These counts move charge from anions to cations, so they compare only between sites with like neighbours, and to about 0.03 electron. In our tests an imbalance of under 0.2 electron followed the gradient poorly.", "The gradient at Ni1 and Ni2 is less sure than the known error says. In our repeats of gradients over 0.3 × 10²¹ V/m² that passed our other checks, our DFT code's and VASP's sizes differed by over a quarter at 17 of 48 sites of Ni and 12 of 44 of Ir, against 4% of all others.", "At Y1, Y2, Ni1 and Ni2, a coarser mesh of k-points may change the gradient by up to a quarter, or by 0.04 × 10²¹ V/m² where it is small.", "Where the asymmetry is near 1, Vzz's sign and axis say little."]}, "run_times": {"this_property": ["Our DFT code, r²SCAN single point with electric field gradients, 2 runs (9 atoms): 21 s (1,152 k-points) and 49 s (2,400 k-points) on 16 vCPUs (AMD EPYC).", "Our DFT code, r²SCAN single point (9 atoms, 576 k-points): 19 s on 16 vCPUs (AMD EPYC).", "Together these used 24 vCPU-minutes."]}}